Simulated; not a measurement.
{"formula": "Ni2PtAu", "space_group": "Pmmm", "property": "relaxed structure and formation energy", "method": {"name": "r²SCAN", "program": "dft", "known_error": "On magnetic metals in our tests, it missed measured formation enthalpies by 0.08 eV per atom and volumes by 2% on average. Its competing phases and elements may have used any of our builds. Put on one zero, their energies agreed within 0.13 meV per atom in nine of ten, but about one magnetic run in fifty ended in another state."}, "notes": ["A learned potential took the relaxation's first steps, and DFT finished it. No distortion of lower symmetry was looked for, except any that an order of spins or orbitals brings, so the crystal may be unstable against one.", "The values with spin–orbit coupling rest on a further run, with no atom moved and the spins started along c. All the others leave it out.", "The hull is built from a list of measured and predicted phases of these elements, in the same method. Most of those were relaxed by a learned potential and then loosely by DFT, which in a few left the potential's cell as it was.", "In our tests the cohesive energies of 22 transition metals missed by 0.4 eV per atom on average, and a compound carries its elements' errors in proportion.", "The states at the Fermi level are averaged over about 0.1 eV.", "The formation energy is relative to ferromagnetic fcc Ni, fcc Pt and fcc Au.", "Our list of phases has no other structure of this formula, so none was compared.", "r²SCAN can give a metal moments that are too large, or that the real one lacks, and can choose the wrong order."], "values": {"formation_energy_eV_per_atom": 0.002, "energy_above_hull_meV_per_atom": 80, "cohesive_energy_eV_per_atom": 4.6, "band_gap_eV": 0.0, "states_at_fermi_level_per_eV_per_atom": 0.91, "unenhanced_sommerfeld_coefficient_mJ_per_K2_per_mol_of_atoms": 2.15, "density_g_per_cm3": 15.48, "volume_Å3_per_atom": 13.66, "magnetic_order": "ferromagnetic", "kind_of_order_is_decided_in_this_method": true, "net_moment_μB_per_formula_unit": 1.97, "formation_energy_with_spin_orbit_eV_per_atom": -0.007, "band_gap_with_spin_orbit_eV": 0.0, "states_at_fermi_level_with_spin_orbit_per_eV_per_atom": 0.9, "dimensions_of_bonding": 3, "is_polar": false, "nearest_neighbours_Å": {"Ni–Ni": 2.56, "Ni–Pt": 2.6, "Ni–Au": 2.7}, "neighbours": {"Ni": "4 Ni (1 at 2.56, 2 at 2.76 and 1 at 2.94 Å), 4 Pt at 2.60 Å and 4 Au at 2.70 Å [cuboctahedron]", "Pt": "8 Ni at 2.60 Å, 2 Au at 2.75 Å and 2 Pt at 2.76 Å [cuboctahedron]", "Au": "8 Ni at 2.70 Å, 2 Pt at 2.75 Å and 2 Au at 2.76 Å [cuboctahedron]"}, "lowest_mixture_of_other_formulas": [{"formula": "Ni3Pt", "space_group": "Pm-3m", "share_of_atoms": 0.5, "formation_energy_eV_per_atom": -0.09, "structure_is_from": "the Materials Project"}, {"formula": "NiPt", "space_group": "P4/mmm", "share_of_atoms": 0.25, "formation_energy_eV_per_atom": -0.132, "structure_is_from": "the Materials Project"}, {"formula": "Au", "share_of_atoms": 0.25}], "energy_above_that_mixture_meV_per_atom": 80}, "structure": {"cell": {"a": 2.758, "b": 3.601, "c": 5.502}, "sites": [["Ni", "2q", 0, 0, 0.2324], ["Pt", "1f", 0.5, 0.5, 0], ["Au", "1h", 0.5, 0.5, 0.5]], "relaxed_in": "r²SCAN", "before_relaxation": {"source": "a calculated one from the Alexandria database", "space_group": "Pmmm", "cell": {"a": 2.768, "b": 3.614, "c": 5.604}, "sites": [["Ni", "2q", 0, 0, 0.2332], ["Pt", "1f", 0.5, 0.5, 0], ["Au", "1h", 0.5, 0.5, 0.5]]}}, "run_times": {"relaxation_and_ground_state": ["The learned potential PET-OMat, first guess at the structure, which DFT may not use (4 atoms): 9 s on 4 vCPUs (AMD EPYC).", "r²SCAN single point, 22 runs: from 12 s (4 atoms, 180 k-points, spin-polarised) to 99 s (8 atoms, 300 k-points, spin-polarised, light settings) on 4 vCPUs (Intel Xeon), summing to 15 min.", "r²SCAN single point (8 atoms, 1,950 k-points, spin-polarised): 36 s on 16 vCPUs (Intel Xeon).", "r²SCAN relaxation, 4 runs (spin-polarised): from 14 s (4 atoms, 700 k-points, 5 steps) to 40 s (4 atoms, 3,900 k-points, 5 steps) on 16 vCPUs (Intel Xeon), summing to 1.8 min.", "r²SCAN single point with band energies (4 atoms, 3,900 k-points, bands at 597 k-points, spin-polarised): 68 s on 16 vCPUs (Intel Xeon).", "r²SCAN single point with density of states (4 atoms, 2,592 k-points, spin-polarised): 23 s on 16 vCPUs (Intel Xeon).", "r²SCAN+SOC single point with density of states (4 atoms, 2,592 k-points): 83 s on 16 vCPUs (Intel Xeon).", "Together these used 2.4 vCPU-hours."]}}